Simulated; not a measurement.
{"formula": "Cs3SbSe3", "space_group": "P2_13", "property": "effective masses", "method": {"name": "r²SCAN+rVV10 without spin–orbit coupling or phonons, as the bare bands' conductivity masses, averaged over each edge's carriers at 300 K", "program": "The DFT code and BoltzTraP2 26.3.1"}, "notes": ["The distance to the next band is the least at one k-point, among the states within 0.1 eV of the edge.", "Spin–orbit coupling on its heavy atoms can change the masses markedly.", "Coordinates of k are in the reciprocal axes of the conventional cell.", "The remaining notes are on the crystal's structure and ground state.", "The gap in r²SCAN+rVV10 is typically 20 to 30% too narrow, by our tests."], "caution": "Some of these results are doubtful; see the notes after them.", "structure": {"cell": {"a": 10.542}, "sites": [["Cs", "4a", 0.0707, 0.0707, 0.0707], ["Cs", "4a", 0.3119, 0.3119, 0.3119], ["Cs", "4a", 0.8187, 0.8187, 0.8187], ["Sb", "4a", 0.5289, 0.5289, 0.5289], ["Se", "12b", 0.0059, 0.2031, 0.3984]], "relaxed_in": "r²SCAN+rVV10", "starting_structure": "a measured one from the Crystallography Open Database"}, "values": {"electron_mass_mₑ": 8.9, "electron_density_of_states_mass_mₑ": 11, "effective_density_of_conduction_states_at_300_K_per_cm3": 9.2e+20, "conduction_bottom_at": "near k = (0.2, 0.03, 0.19)", "distance_to_the_next_conduction_band_eV": 0.0, "hole_mass_mₑ": 12, "hole_density_of_states_mass_mₑ": 14, "effective_density_of_valence_states_at_300_K_per_cm3": 1.3e+21, "valence_top_at": "near k = (0.38, 0, 0)", "distance_to_the_next_valence_band_eV": 0.0}, "ground_state": {"method": "r²SCAN+rVV10", "program": "dft", "energy_above_hull_meV_per_atom": 0, "magnetic_order": "none"}, "notes_on_the_results": {"notes": ["The conduction band comes within 0.02 eV of its bottom at a point near k = (0.38, 0, 0) too."], "on_the_method": {"known_error": "We have no test on bands as narrow as its electrons' and holes', whose masses depend strongly on the functional, and whose real carriers often hop as small polarons."}}, "run_times": {"this_property": ["r²SCAN+rVV10 single point with band energies, 7 runs (28 atoms, 3×3×3 k-mesh): from 15 s (bands at 2 k-points) to 4.2 min (bands at 320 k-points) on 16 vCPUs (AMD EPYC), summing to 11 min.", "BoltzTraP2, band interpolation and Boltzmann transport (28 atoms, 17 bands, 109 irreducible k-points): 5 s on 4 vCPUs (AMD EPYC).", "Together these used 2.9 vCPU-hours."]}}